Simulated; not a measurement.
{"formula": "Ni3Pd5", "space_group": "Cmmm", "property": "relaxed structure and formation energy", "method": {"name": "r²SCAN", "program": "dft", "known_error": "On magnetic metals in our tests, it missed measured formation enthalpies by 0.08 eV per atom and volumes by 2% on average. Its competing phases and elements may have used any of our builds. Put on one zero, their energies agreed within 0.13 meV per atom in nine of ten, but about one magnetic run in fifty ended in another state."}, "notes": ["A learned potential took the relaxation's first steps, and DFT finished it. No distortion of lower symmetry was looked for, except any that an order of spins or orbitals brings, so the crystal may be unstable against one.", "The hull is built from a list of measured and predicted phases of these elements, in the same method. Most of those were relaxed by a learned potential and then loosely by DFT, which in a few left the potential's cell as it was.", "In our tests the cohesive energies of 22 transition metals missed by 0.4 eV per atom on average, and a compound carries its elements' errors in proportion.", "The states at the Fermi level are averaged over about 0.1 eV.", "A label such as Ni1 counts that element's sites, in the structure's order.", "The formation energy is relative to ferromagnetic fcc Ni and fcc Pd (ferromagnetic in r²SCAN, unlike the real metal; the moments lower that metal by about 10 meV per Pd atom).", "r²SCAN can give a metal moments that are too large, or that the real one lacks, and can choose the wrong order."], "caution": "Some of these results are doubtful; see the notes after them.", "structure": {"cell": {"a": 7.379, "b": 7.748, "c": 3.802}, "sites": [["Ni", "2a", 0, 0, 0], ["Ni", "4j", 0, 0.2546, 0.5], ["Pd", "2b", 0.5, 0, 0], ["Pd", "4e", 0.25, 0.25, 0], ["Pd", "4h", 0.2337, 0, 0.5]], "relaxed_in": "r²SCAN", "before_relaxation": {"source": "a guess, made by putting other elements into another crystal's structure, and relaxing or resizing it with learned potentials", "space_group": "Cmmm", "cell": {"a": 7.417, "b": 7.725, "c": 3.797}, "sites": [["Ni", "2a", 0, 0, 0], ["Ni", "4j", 0, 0.2537, 0.5], ["Pd", "2b", 0.5, 0, 0], ["Pd", "4e", 0.25, 0.25, 0], ["Pd", "4h", 0.2342, 0, 0.5]]}}, "values": {"formation_energy_eV_per_atom": 0.021, "energy_above_hull_meV_per_atom": 40, "cohesive_energy_eV_per_atom": 4.29, "band_gap_eV": 0.0, "states_at_fermi_level_per_eV_per_atom": 0.76, "unenhanced_sommerfeld_coefficient_mJ_per_K2_per_mol_of_atoms": 1.79, "density_g_per_cm3": 10.82, "volume_Å3_per_atom": 13.59, "magnetic_order": "ferromagnetic", "kind_of_order_is_decided_in_this_method": true, "net_moment_μB_per_formula_unit": 4.4, "dimensions_of_bonding": 3, "is_polar": false, "nearest_neighbours_Å": {"Ni–Pd": 2.57, "Pd–Pd": 2.67}, "neighbours": {"Ni1": "8 Pd (4 at 2.57 and 4 at 2.67 Å) and 4 Ni at 2.74 Å [cuboctahedron]", "Ni2": "10 Pd at 2.62 to 2.73 Å and 2 Ni at 2.74 Å [cuboctahedron]", "Pd1": "8 Pd (4 at 2.67 and 4 at 2.73 Å) and 4 Ni at 2.69 Å [cuboctahedron]", "Pd2": "6 Ni (4 at 2.65 and 2 at 2.67 Å) and 6 Pd (2 at 2.67 and 4 at 2.72 Å) [cuboctahedron]", "Pd3": "6 Ni (2 at 2.57, 2 at 2.62 and 2 at 2.73 Å) and 6 Pd (4 at 2.72 and 2 at 2.73 Å) [cuboctahedron]"}, "lowest_mixture_of_other_formulas": [{"formula": "NiPd3", "space_group": "P4/mmm", "share_of_atoms": 0.833, "formation_energy_eV_per_atom": -0.023, "structure_is_by_analogy": true}, {"formula": "Ni", "share_of_atoms": 0.167}], "energy_above_that_mixture_meV_per_atom": 40}, "notes_on_the_results": {"notes": ["Another structure of this formula, one from Alexandria in space group P4/mmm, lies 22 meV per atom below the crystal. That structure has a formation energy of −0.001 eV per atom and 13.5 Å³ per atom, and is listed with 8 atoms in its primitive cell. On its own mesh of k-points, that structure's gap is zero in r²SCAN.", "The relaxed crystal is itself among the listed phases, one built by analogy with a form of Mn₃Pd₅.", "A distortion to a lower symmetry shifts atoms by up to 0.01 Å, which is averaged out in the structure that is given.", "The search for the ground state also went on from the structure and moments of another calculation of this crystal, which had ended lower than its usual starts, and whose times aren't counted here."]}, "run_times": {"relaxation_and_ground_state": ["The learned potential PET-OMat, first guess at the structure, which DFT may not use (8 atoms): 8 s on 4 vCPUs (Intel Xeon).", "r²SCAN single point, 6 runs (8 atoms): from 11 s (448 k-points, light settings) to 1.7 min (900 k-points, spin-polarised) on 4 vCPUs, summing to 3.2 min.", "r²SCAN single point, 9 runs (spin-polarised): from 15 s (8 atoms, 784 k-points) to 60 s (16 atoms, 216 k-points, light settings) on 16 vCPUs (AMD EPYC), summing to 5.3 min.", "r²SCAN relaxation, 4 runs (spin-polarised): from 20 s (8 atoms, 350 k-points, 5 steps) to 6.0 min (16 atoms, 180 k-points, 12 steps) on 16 vCPUs, summing to 10 min.", "r²SCAN relaxation, 2 runs (8 atoms, spin-polarised): 81 s (350 k-points, 6 steps) and 2.5 min (784 k-points, 5 steps) on 4 vCPUs (Intel Xeon).", "r²SCAN single point (8 atoms, 448 k-points, spin-polarised, light settings): 63 s on 4 vCPUs (AMD EPYC).", "r²SCAN single point, 3 runs (16 atoms, 224 k-points, spin-polarised, light settings): 22 to 38 s each on 16 vCPUs (AMD EPYC), summing to 88 s.", "r²SCAN single point (16 atoms, 6×6×6 k-mesh, spin-polarised, light settings): 3.6 min on 32 vCPUs (AMD EPYC).", "r²SCAN single point with band energies (8 atoms, 784 k-points, bands at 531 k-points, spin-polarised): 6.9 min on 4 vCPUs (Intel Xeon).", "Together these used 7.4 vCPU-hours."]}}